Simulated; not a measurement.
{"material": "Im-3m Fe(110) on Pnma Cr₃C(010)", "family": "joints between two conductors", "design": {"substrate": "Cr3C", "film": "Fe", "fit": 1}, "method": "One abrupt interface between two stoichiometric slabs in vacuum, at 0 K, with the film strained to the substrate. Indices are on the axes of each space group's standard setting. Each crystal was relaxed beforehand in r²SCAN+rVV10 in VASP. The learned potential PET-MAD ranked its faces and endings, and with D3 chose the arrangement, and but for magnetic metals and some other magnets set the film's thinning and inner displacements and each slab's far face, which DFT holds as they are. r²SCAN+rVV10 in our DFT code (PAW, 480 eV, dipole correction) relaxed up to 6 Å on each side of the interface, and the same atoms of each slab alone, for up to three pairs of endings. The values are those of the pair with the highest work of separation less the cost of its two cuts, which is the potential's less what the bare slabs gain in DFT.", "check_against_measurements": {"summary": "The works were compared with published values for 30 pairs. The 6 pairs of solid elements, whose values rest on estimated surface energies, were 0.27 J/m² off (root mean square), but the 24 of a metal on a carbide, nitride or boride, mostly measured as liquid drops and then raised by 28% (the median by which the solid metals' calculated surface energies exceed their liquids' measured surface tensions), were 1.3 J/m² too high on average, and their differences hardly beat predicting none (1.15 against 1.26 J/m²). The work functions of 41 faces, nearly all of elements, were 0.31 eV off, and 0.11 eV too low on average. Works between other compounds, and the distance, are unchecked. About a fifth of the library was added after this comparison: most of its magnets, ordered alloys and semimetals, every crystal of over 24 atoms, and those with Pr, Nd or a noble gas.", "properties": {"work of separation": {"bar": "missed, with an error in a change of 1.18 J/m², against a bar of 0.45 and 1.44 for predicting no change", "least_change_taken_as_resolved": "1.45 J/m²"}, "contact potential": {"bar": "missed, with an error in a change of 0.41 eV, against a bar of 0.30 and 0.82 for predicting no change", "least_change_taken_as_resolved": "0.45 eV"}}}, "warnings": ["Nothing tests how far the two crystals would react in time, or whether this interface could be grown. Other faces, endings or oxygen contents can give very different values."], "substrate": {"formula": "Cr3C", "space_group": "Pnma", "lattice_lengths_A": [5.187, 6.558, 4.47], "face": "(010)", "cells_in_the_ending": 1, "outer_planes_before_relaxing": "Cr₂, Cr₂ at 0.7 Å, Cr₂C₂ at 2.0 Å", "on_the_relaxed_bare_face": "each element's outermost atom lies at a depth of 0.0 Å for Cr and 1.9 Å for C", "bare_work_function_eV": 4.73}, "film": {"formula": "Fe", "space_group": "Im-3m", "lattice_lengths_A": [2.855, 2.855, 2.855], "face": "(110)", "cells_in_the_ending": 1, "outer_planes_before_relaxing": "Fe, Fe at 2.0 Å", "note": "The lattice lengths are the unstrained crystal's, and the bare levels the strained film's.", "bare_work_function_eV": 4.98}, "fit": "12 cells of Fe(110) on 3 of Cr₃C(010), with [1-1-1] along [100], in 69.6 Å² and 168 atoms; the film is strained by +4.9% and −4.1% in the plane and −0.4% along its normal", "values": {"work_of_separation_J_per_m2": 5.98, "shortest_distance_across_A": 2.26, "contact_potential_eV": 0.26}, "standard_errors": {}, "definitions": {"work_of_separation_J_per_m2": "The energy to part the interface into two relaxed slabs, with the film still strained.", "shortest_distance_across_A": "The shortest distance between an atom of the substrate and one of the film.", "contact_potential_eV": "The film's work function less the substrate's, on the bare faces that join."}, "search": ["the learned potential PET-MAD, with D3's dispersion, relaxed 30 placings of 3 pairs of endings, and has a work of separation of 6.72 J/m² for this one", "Cr₃C ends, before relaxing and in one cell of its face, in Cr₂, Cr₂ at 0.7 Å, Cr₂C₂ at 2.0 Å", "the potential has no spin, and was given Cr in place of Fe", "in the search, ferromagnetic Fe kept its bulk's structure throughout"], "other_endings": ["2 more pairs of endings gave no result in DFT"], "bonding": "shortest distance across 2.26 Å (Fe–Cr, the film's atom first); contacts within 1.17 times their covalent radii and 0.7 Å of both atoms' shortest: Fe–Cr 50.3 per nm² at 2.26–3.13 Å", "structure": {"cell_A": [[0.0, 5.187, 0.0], [-13.41, 0.0, 0.0], [0.0, 0.0, 38.4]], "symbols": "Cr Cr C C Cr Cr Cr Cr Cr Cr C C Cr Cr Cr Cr Cr Cr C C Cr Cr Cr Cr Cr Cr C C Cr Cr Cr Cr Cr Cr C C Cr Cr Cr Cr Cr Cr C C Cr Cr Cr Cr Cr Cr C C Cr Cr Cr Cr Cr Cr C C Cr Cr Cr Cr Cr Cr C C Cr Cr Cr Cr Cr Cr C C Cr Cr Cr Cr Cr Cr C C Cr Cr Cr Cr Cr Cr C C Cr Cr Cr Cr Fe Fe Fe Fe Fe Fe Fe Fe Fe Fe Fe Fe Fe Fe Fe Fe Fe Fe Fe Fe Fe Fe Fe Fe Fe Fe Fe Fe Fe Fe Fe Fe Fe Fe Fe Fe Fe Fe Fe Fe Fe Fe Fe Fe Fe Fe Fe Fe Fe Fe Fe Fe Fe Fe Fe Fe Fe Fe Fe Fe Fe Fe Fe Fe Fe Fe Fe Fe Fe Fe Fe Fe", "substrate_atoms": 96, "positions_from_the_learned_potential_A": [[-5.12, 5.1, 7.47], [-6.06, 2.51, 7.48], [-8.75, 3.29, 7.5], [-6.9, 0.69, 7.5], [-8.25, 1.66, 8.49], [-7.39, 4.25, 8.49], [-5.18, 3.51, 9.37], [-5.99, 0.91, 9.37], [-8.23, 0.16, 10.57], [-7.41, 2.75, 10.57], [-4.76, 1.93, 10.61], [-6.41, 4.52, 10.61], [-5.99, 0.9, 11.88], [-5.18, 3.5, 11.88], [-7.42, 4.28, 12.6], [-8.23, 1.69, 12.6], [-5.16, 5.06, 13.88], [-6.02, 2.46, 13.88], [-8.62, 3.25, 13.88], [-7.02, 0.65, 13.88], [-8.27, 1.67, 15.1], [-7.37, 4.27, 15.11], [-5.16, 3.61, 15.96], [-6.0, 1.0, 15.95], [-8.15, 0.3, 17.04], [-7.4, 2.84, 17.09], [-4.87, 2.1, 17.23], [-6.34, 4.63, 17.22], [-5.82, 0.94, 18.63], [-5.55, 3.54, 18.76], [-7.81, 4.49, 19.04], [-7.98, 1.87, 19.02], [-0.65, 5.1, 7.47], [-1.59, 2.51, 7.48], [-4.28, 3.29, 7.5], [-2.43, 0.69, 7.5], [-3.78, 1.66, 8.49], [-2.92, 4.25, 8.49], [-0.71, 3.51, 9.37], [-1.52, 0.91, 9.37], [-3.76, 0.16, 10.57], [-2.94, 2.75, 10.57], [-0.29, 1.93, 10.61], [-1.94, 4.52, 10.61], [-1.52, 0.9, 11.88], [-0.71, 3.5, 11.88], [-2.95, 4.28, 12.6], [-3.76, 1.69, 12.6], [-0.69, 5.06, 13.88], [-1.55, 2.46, 13.88], [-4.15, 3.25, 13.88], [-2.55, 0.65, 13.88], [-3.8, 1.7, 15.1], [-2.91, 4.3, 15.1], [-0.68, 3.52, 15.91], [-1.56, 1.0, 15.91], [-3.75, 0.37, 17.09], [-2.98, 2.96, 17.03], [-0.24, 1.94, 17.14], [-1.83, 4.68, 17.19], [-1.46, 1.08, 18.57], [-0.89, 3.42, 18.49], [-3.11, 4.66, 18.99], [-3.55, 2.2, 18.97], [-9.59, 5.1, 7.47], [-10.53, 2.51, 7.48], [-13.22, 3.29, 7.5], [-11.37, 0.69, 7.5], [-12.72, 1.66, 8.49], [-11.86, 4.25, 8.49], [-9.65, 3.51, 9.37], [-10.46, 0.91, 9.37], [-12.7, 0.16, 10.57], [-11.88, 2.75, 10.57], [-9.23, 1.93, 10.61], [-10.88, 4.52, 10.61], [-10.46, 0.9, 11.88], [-9.65, 3.5, 11.88], [-11.89, 4.28, 12.6], [-12.7, 1.69, 12.6], [-9.63, 5.06, 13.88], [-10.49, 2.46, 13.88], [-13.09, 3.25, 13.88], [-11.49, 0.65, 13.88], [-12.74, 1.64, 15.1], [-11.84, 4.23, 15.11], [-9.6, 3.51, 15.98], [-10.48, 0.82, 15.96], [-12.81, 0.04, 17.1], [-11.75, 2.54, 17.03], [-9.31, 1.93, 17.23], [-10.96, 4.38, 17.19], [-10.27, 0.55, 18.54], [-10.04, 3.09, 18.79], [-12.15, 3.95, 19.02], [-12.45, 1.35, 19.02], [-12.38, 1.03, 30.93], [-0.09, 0.16, 28.92], [-12.38, 1.03, 26.91], [-0.09, 0.16, 24.9], [-12.38, 1.03, 22.88], [-0.09, 0.16, 20.87], [-10.15, 0.16, 30.93], [-11.26, 4.48, 28.92], [-10.15, 0.16, 26.91], [-11.26, 4.48, 24.9], [-10.15, 0.16, 22.88], [-11.26, 4.48, 20.87], [-7.91, 4.48, 30.93], [-9.03, 3.62, 28.92], [-7.91, 4.48, 26.91], [-9.03, 3.62, 24.9], [-7.91, 4.48, 22.88], [-9.03, 3.62, 20.87], [-12.38, 3.62, 30.93], [-0.09, 2.75, 28.92], [-12.38, 3.62, 26.91], [-0.09, 2.75, 24.9], [-12.38, 3.62, 22.88], [-0.09, 2.75, 20.87], [-10.15, 2.75, 30.93], [-11.26, 1.89, 28.92], [-10.15, 2.75, 26.91], [-11.26, 1.89, 24.9], [-10.15, 2.75, 22.88], [-11.26, 1.89, 20.87], [-7.91, 1.89, 30.93], [-9.03, 1.03, 28.92], [-7.91, 1.89, 26.91], [-9.03, 1.03, 24.9], [-7.91, 1.89, 22.88], [-9.03, 1.03, 20.87], [-5.68, 1.03, 30.93], [-6.79, 0.16, 28.92], [-5.68, 1.03, 26.91], [-6.79, 0.16, 24.9], [-5.68, 1.03, 22.88], [-6.79, 0.16, 20.87], [-3.44, 0.16, 30.93], [-4.56, 4.48, 28.92], [-3.44, 0.16, 26.91], [-4.56, 4.48, 24.9], [-3.44, 0.16, 22.88], [-4.56, 4.48, 20.87], [-1.21, 4.48, 30.93], [-2.32, 3.62, 28.92], [-1.21, 4.48, 26.91], [-2.32, 3.62, 24.9], [-1.21, 4.48, 22.88], [-2.32, 3.62, 20.87], [-5.68, 3.62, 30.93], [-6.79, 2.75, 28.92], [-5.68, 3.62, 26.91], [-6.79, 2.75, 24.9], [-5.68, 3.62, 22.88], [-6.79, 2.75, 20.87], [-3.44, 2.75, 30.93], [-4.56, 1.89, 28.92], [-3.44, 2.75, 26.91], [-4.56, 1.89, 24.9], [-3.44, 2.75, 22.88], [-4.56, 1.89, 20.87], [-1.21, 1.89, 30.93], [-2.32, 1.03, 28.92], [-1.21, 1.89, 26.91], [-2.32, 1.03, 24.9], [-1.21, 1.89, 22.88], [-2.32, 1.03, 20.87]], "relaxed_positions_A": [[-5.12, 5.1, 7.47], [-6.06, 2.51, 7.48], [-8.75, 3.29, 7.5], [-6.9, 0.69, 7.5], [-8.25, 1.66, 8.49], [-7.39, 4.25, 8.49], [-5.18, 3.51, 9.37], [-5.99, 0.91, 9.37], [-8.23, 0.16, 10.57], [-7.41, 2.75, 10.57], [-4.76, 1.93, 10.61], [-6.41, 4.52, 10.61], [-5.99, 0.9, 11.88], [-5.18, 3.5, 11.88], [-7.42, 4.28, 12.6], [-8.23, 1.69, 12.6], [-5.16, 5.06, 13.88], [-6.02, 2.46, 13.88], [-8.62, 3.25, 13.88], [-7.02, 0.65, 13.88], [-8.23, 1.69, 15.15], [-7.41, 4.28, 15.15], [-5.2, 3.53, 15.94], [-5.98, 0.93, 15.94], [-8.23, 0.16, 17.11], [-7.38, 2.75, 17.11], [-4.8, 2.0, 17.2], [-6.37, 4.58, 17.21], [-5.83, 0.89, 18.61], [-5.33, 3.47, 18.59], [-7.62, 4.41, 19.16], [-8.0, 1.84, 19.15], [-0.65, 5.1, 7.47], [-1.59, 2.51, 7.48], [-4.28, 3.29, 7.5], [-2.43, 0.69, 7.5], [-3.78, 1.66, 8.49], [-2.92, 4.25, 8.49], [-0.71, 3.51, 9.37], [-1.52, 0.91, 9.37], [-3.76, 0.16, 10.57], [-2.94, 2.75, 10.57], [-0.29, 1.93, 10.61], [-1.94, 4.52, 10.61], [-1.52, 0.9, 11.88], [-0.71, 3.5, 11.88], [-2.95, 4.28, 12.6], [-3.76, 1.69, 12.6], [-0.69, 5.06, 13.88], [-1.55, 2.46, 13.88], [-4.15, 3.25, 13.88], [-2.55, 0.65, 13.88], [-3.77, 1.7, 15.14], [-2.95, 4.29, 15.14], [-0.72, 3.52, 15.92], [-1.52, 0.93, 15.91], [-3.79, 0.21, 17.1], [-2.94, 2.81, 17.09], [-0.31, 1.95, 17.15], [-1.91, 4.58, 17.16], [-1.47, 0.91, 18.48], [-0.83, 3.47, 18.53], [-3.13, 4.54, 19.12], [-3.52, 1.98, 19.13], [-9.59, 5.1, 7.47], [-10.53, 2.51, 7.48], [-13.22, 3.29, 7.5], [-11.37, 0.69, 7.5], [-12.72, 1.66, 8.49], [-11.86, 4.25, 8.49], [-9.65, 3.51, 9.37], [-10.46, 0.91, 9.37], [-12.7, 0.16, 10.57], [-11.88, 2.75, 10.57], [-9.23, 1.93, 10.61], [-10.88, 4.52, 10.61], [-10.46, 0.9, 11.88], [-9.65, 3.5, 11.88], [-11.89, 4.28, 12.6], [-12.7, 1.69, 12.6], [-9.63, 5.06, 13.88], [-10.49, 2.46, 13.88], [-13.09, 3.25, 13.88], [-11.49, 0.65, 13.88], [-12.7, 1.67, 15.14], [-11.88, 4.27, 15.15], [-9.66, 3.49, 15.94], [-10.45, 0.89, 15.94], [-12.73, 0.11, 17.1], [-11.86, 2.68, 17.1], [-9.25, 1.93, 17.2], [-10.89, 4.51, 17.18], [-10.35, 0.79, 18.58], [-9.75, 3.41, 18.54], [-12.02, 4.11, 19.11], [-12.65, 1.55, 19.11], [-12.31, 0.99, 31.14], [-0.02, 0.13, 29.13], [-12.31, 0.99, 27.11], [-0.02, 0.14, 25.06], [-12.3, 1.04, 23.01], [-0.06, 0.1, 20.97], [-10.08, 0.13, 31.14], [-11.2, 4.45, 29.13], [-10.08, 0.13, 27.11], [-11.2, 4.46, 25.09], [-10.05, 0.18, 23.12], [-11.09, 4.66, 21.09], [-7.84, 4.45, 31.14], [-8.96, 3.59, 29.13], [-7.84, 4.45, 27.11], [-8.96, 3.6, 25.11], [-7.83, 4.46, 23.09], [-8.94, 3.62, 21.09], [-12.31, 3.59, 31.14], [-0.02, 2.72, 29.13], [-12.31, 3.59, 27.11], [-0.02, 2.73, 25.06], [-12.29, 3.63, 23.05], [0.01, 2.74, 21.05], [-10.08, 2.72, 31.14], [-11.2, 1.86, 29.13], [-10.08, 2.72, 27.11], [-11.2, 1.86, 25.08], [-10.06, 2.76, 23.09], [-11.09, 2.05, 20.98], [-7.84, 1.86, 31.14], [-8.96, 0.99, 29.13], [-7.84, 1.86, 27.11], [-8.95, 1.01, 25.11], [-7.83, 1.87, 23.08], [-8.97, 0.99, 21.1], [-5.61, 0.99, 31.14], [-6.73, 0.13, 29.13], [-5.61, 0.99, 27.11], [-6.73, 0.12, 25.12], [-5.61, 0.96, 23.13], [-6.69, 0.14, 21.12], [-3.37, 0.13, 31.14], [-4.49, 4.45, 29.13], [-3.37, 0.13, 27.11], [-4.49, 4.44, 25.1], [-3.39, 0.06, 23.06], [-4.53, 4.34, 21.04], [-1.14, 4.45, 31.14], [-2.26, 3.59, 29.13], [-1.14, 4.45, 27.11], [-2.25, 3.57, 25.08], [-1.13, 4.42, 23.02], [-2.25, 3.4, 21.04], [-5.61, 3.59, 31.14], [-6.73, 2.72, 29.13], [-5.61, 3.59, 27.11], [-6.72, 2.71, 25.11], [-5.61, 3.55, 23.09], [-6.7, 2.71, 21.02], [-3.37, 2.72, 31.14], [-4.49, 1.86, 29.13], [-3.37, 2.72, 27.11], [-4.49, 1.85, 25.11], [-3.38, 2.66, 23.08], [-4.57, 1.73, 21.11], [-1.14, 1.86, 31.14], [-2.26, 0.99, 29.13], [-1.14, 1.86, 27.11], [-2.25, 0.97, 25.08], [-1.14, 1.82, 23.04], [-2.28, 0.84, 21.07]], "largest_force_eV_per_A": 0.129}, "run_times": ["structure search with the learned potential PET-MAD and D3 (168 atoms): 370 s on 16 vCPUs (AMD EPYC).", "r²SCAN+rVV10 relaxation of a slab in our DFT code, 3 runs (168 atoms): 3,191 to 3,916 s each on 60 vCPUs (Intel Xeon).", "r²SCAN+rVV10 relaxation of a slab in our DFT code, 5 runs (72 to 168 atoms): 94 to 4,779 s each on 16 vCPUs (AMD EPYC, Intel Xeon).", "r²SCAN+rVV10 single point of a slab in our DFT code (168 atoms): 1,477 s on 60 vCPUs (Intel Xeon).", "r²SCAN+rVV10 single point of a slab in our DFT code, 4 runs (72 to 96 atoms): 164 to 279 s each on 16 vCPUs (AMD EPYC, Intel Xeon).", "r²SCAN+rVV10 relaxation of a slab in our DFT code, with no result, 2 runs: 11,005 to 11,213 s each on 60 vCPUs (Intel Xeon).", "r²SCAN+rVV10 relaxation of a slab in our DFT code, with no result as it stopped with an error, 6 runs: 21,292 to 26,935 s each on 16 vCPUs (Intel Xeon).", "r²SCAN+rVV10 relaxation of a slab in our DFT code, with no result as it passed its time limit, 2 runs: 36,004 s each on 16 vCPUs (Intel Xeon)."]}